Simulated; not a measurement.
{"formula": "Mg3In7", "space_group": "C2/m", "property": "orbital make-up of the electronic states", "method": {"name": "r²SCAN, with Löwdin's projections of the states", "program": "our DFT code", "known_error": "In our tests on 61 crystals, our DFT code and VASP agreed within 0.05 eV on a centre and 1 point on a share nine times in ten, but another choice of orbitals often changes a share by 10 to 60% of itself, and typically moves a centre by 0.1 eV, or by 0.3 for an early metal's d and 0.7 for a metal's p."}, "notes": ["Our DFT code projects the states on free atoms' orbitals, made orthogonal by Löwdin's method, and our own script averages over energy, so counts and shares are approximate.", "A shell's centre is the mean energy of the middle 80% of its filled states, over all its element's atoms, and its marks are the means around their 10% and 90% points. Its count includes its share of the bonds, so a formally empty shell has one too.", "Energies are from the Fermi level, and states are counted down to −17 eV. A shell may have gaps between its marks, so its centre is a mean and needn't be a level. Weight in a distant band can pull a mark far out, and the centre too.", "Densities of states are of both spins, and are converged to about 5%, except beside narrow peaks and in dips. Those at the Fermi level are averaged over about 0.1 eV, so beside a steep edge they take in its tail.", "The rest of the states lies in shells that aren't named, such as most elements' outer s, or in no orbital, as between the atoms. Most metals' empty p shells aren't projected on, so their neighbours' counts and shares take in part of that weight.", "These states are calculated without spin–orbit coupling, which would split In 5p."], "values": {"filled_shells": {"In 5s": {"electrons_per_atom": 1.3, "centre_eV": -5.01, "lower_mark_eV": -8.6, "upper_mark_eV": -1.1}, "In 5p": {"electrons_per_atom": 2.2, "centre_eV": -3.39, "lower_mark_eV": -7.5, "upper_mark_eV": -0.6}}, "states_at_the_fermi_level_per_eV_per_atom": 0.37, "mean_states_per_eV_per_atom_in_ranges_from_the_fermi_level": {"−1.5 to 0 eV": 0.38, "−0.3 to 0 eV": 0.38, "0 to 0.3 eV": 0.4, "0 to 1.5 eV": 0.42}, "shares_at_the_fermi_level_percent": {"In 5p": 59, "In 5s": 24, "the rest": 16}, "states_at_the_fermi_level_per_eV_per_atom_of_its_element": {"In 5s": 0.13, "In 5p": 0.31}}, "structure": {"cell": {"a": 16.612, "b": 4.594, "c": 6.44, "beta": 102.64}, "sites": [["Mg", "2a", 0, 0, 0], ["Mg", "4i", 0.197, 0, 0.6026], ["In", "2c", 0, 0, 0.5], ["In", "4i", 0.2029, 0, 0.11], ["In", "4i", 0.3944, 0, 0.6954], ["In", "4i", 0.4035, 0, 0.1958]], "relaxed_in": "r²SCAN", "starting_structure": "a calculated one from the Alexandria database"}, "ground_state": {"method": "r²SCAN", "program": "our DFT code", "energy_above_hull_meV_per_atom": 18, "magnetic_order": "none"}, "notes_on_the_results": {"notes": ["Within 1.5 eV of the Fermi level the density of states, per eV and atom and averaged over about 0.1 eV, is highest (0.45) at the upper end of that range. Within 1.5 eV of the Fermi level it is lowest (0.37) at −0.05 eV."]}, "run_times": {"this_property": ["Our DFT code, r²SCAN single point with density of states (10 atoms, 384 k-points, 2,475-point k-mesh for the density of states): 52 s on 16 vCPUs (AMD EPYC)."]}}